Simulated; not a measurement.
{"step": "SiClCH3* → CH3* + SiCl*", "face": "δ-Ni₂Si(100)", "about": "Part of a network of reactions for the thermal atomic layer deposition of Ni2Si on itself. The slab was cut from the crystal at rev-vdW-DF2's lattice (a = 5.016, b = 3.715, c = 7.040 Å), and is 6.9 Å thick, with its lowest 44% of atoms held and Ni outermost. In rev-vdW-DF2 it had the lowest surface energy, by only 1 to 3%, of 57 endings of 9 low-index faces that aren't polar, each in its smallest cell, at chemical potentials midway between those of the film's equilibria with its two neighbouring solids. In rev-vdW-DF2's tests of this slab with Cl, CO and an adatom, a finer k-mesh than the energies' moved an energy of adsorption by up to 0.007 eV (0.5%), a wider cell (where the site was the same) by 0.009 eV (0.7%), and more held layers by 0.07 eV (5.0%), where the percentages are of those energies' mean size. The film is taken to be this form of the crystal, though it may grow in another, or be amorphous.", "method": "Plane-wave PAW DFT in our DFT code. rev-vdW-DF2 made the structures and vibrations, from starts that learned potentials proposed, and r²SCAN+rVV10, optB88-vdW and RPBE are single points on those structures. optB88-vdW is close kin to rev-vdW-DF2, so their agreement shows little, and RPBE has no dispersion, so it binds large fragments too weakly. A star marks what is adsorbed. Each fragment is alone in its cell on a clean face, where a film that grows is crowded and rough. Energies are electronic, with no zero-point energy unless they say so. The slab is Ni48Si24, with its lowest 32 atoms held, in a cell of 1.05 nm² by 22.5 Å, with a dipole correction. Its k-mesh is 2×2 shifted for structures and 3×3 for energies, which are extrapolated from a Gaussian smearing of 0.2 eV. Each energy had a search for lower electronic states. rev-vdW-DF2's also tested for a magnet, and the other methods have spin only where it found one. Wavenumbers are with the slab held still, so by the reduced mass the stretch of a bond to one of its atoms is too low, by up to about half where that atom is much the lighter. Reactants and products are each at their lowest found, and apart, from runs that aren't among those timed here. Atoms count as bonded within 1.22 times the sum of their covalent radii plus 0.1 Å, and hollows of different stacking aren't told apart.", "search": "The learned potential PET-MAD began 18 scans and 40 guesses with the bonds half made, and refined the lowest, which it also tried at 24 other places. Another learned potential climbed from 32 copies of the lowest tops. DFT tried 2 of the lowest paths, and a lower one may exist. Moves between sites and conformers are taken to be faster than the step. One calculator jumped between all these structures, which is the likely cause of any warning on its trajectory's energy.", "known_errors": ["Against 15 barriers of small molecules on Ru, Rh, Ir and NiAl, derived from measurements (three are those of functionals that match molecular beams, one of them RPBE), the mean absolute error was 0.41 eV (46% of the mean size) in rev-vdW-DF2, 0.50 (55%) in r²SCAN+rVV10, 0.35 (39%) in optB88-vdW and 0.16 (18%) in RPBE. On average rev-vdW-DF2 put the 7 from the gas 0.56 eV (77%) too low, the 5 splittings on the surface 0.29 eV (31%) too low and the 3 recombinations 0.28 eV (22%) too high. In rev-vdW-DF2, 29 differences between them of over 0.2 eV (0.87 on average) were 58% off, and 86% had the right sign. So rev-vdW-DF2 missed our pass mark (0.2 eV and 25%, with differences under 50% off and 85% right in sign). RPBE met it. Trends between faces are barely tested. No measured case had a halogen, a precursor or a large ligand, or was on Mo or a silicide.", "A random 162 steps were searched again on PET-MAD alone, about three times as hard and from another seed. In rev-vdW-DF2 its top was over 0.1 eV lower (about 14% of a typical barrier) in 24, and that much higher in 11. Only 10 of the lower ones were converged saddles that lead to the products, and those were at most 0.5 eV lower.", "As a test of the program alone, VASP made r²SCAN+rVV10 single points on the same structures for 1099 steps of smaller fragments without spin. Its barriers differed from our DFT code's by a mean 0.004 eV (0.6% of their mean size), and by at most 0.03."], "outcome": "The top is a saddle that was converged on DFT's forces, with a negative curvature along its mode. DFT relaxations from its two sides gave the structures before and after it. Those could stop at 0.05 eV/Å, so either may be a shelf and no true minimum.", "top_above_the_reactants_eV": {"rev-vdW-DF2": 0.79, "r²SCAN+rVV10": 0.85, "optB88-vdW": 0.83, "RPBE": 0.77, "range": "0.08 eV, 10% of their mean size (0.06 eV without RPBE)"}, "reaction_energy_eV": {"rev-vdW-DF2": 0.46, "r²SCAN+rVV10": 0.6, "optB88-vdW": 0.44, "RPBE": 0.26, "range": "0.34 eV, 77% of their mean size (0.16 eV without RPBE)", "signs": "agree"}, "rates": {"about": "By transition-state theory, at kT/h over the highest in free energy of the top and the two sides, with no tunnelling, diffusion or count of equivalent paths. Where two fragments meet, a constant is per site, and is to be multiplied by both coverages. The adsorbate's atoms vibrate harmonically on a rigid slab, with imaginary modes and those under 50 cm⁻¹ raised to that, which understates the entropy of what is loosely bound.", "°C": [200, 300, 400], "forward": {"rev-vdW-DF2_zero_point_change_to_the_top_eV": -0.05, "rev-vdW-DF2_prefactor_over_the_top_at_300_°C_per_s": "5.0e+12", "log10_rate_constant_per_s": {"rev-vdW-DF2": [4.8, 6.2, 7.2], "r²SCAN+rVV10": [4.2, 5.7, 6.8], "optB88-vdW": [4.4, 5.8, 6.9], "RPBE": [5.0, 6.4, 7.3], "range": [0.8, 0.7, 0.5], "range_without_RPBE": [0.6, 0.5, 0.4]}}, "backward": {"rev-vdW-DF2_zero_point_change_to_the_top_eV": -0.02, "rev-vdW-DF2_prefactor_over_the_top_at_300_°C_per_s": "4.6e+12", "log10_rate_constant_per_s": {"rev-vdW-DF2": [9.3, 9.9, 10.3], "r²SCAN+rVV10": [10.2, 10.6, 10.9], "optB88-vdW": [8.7, 9.4, 9.9], "RPBE": [7.4, 8.3, 9.0], "range": [2.8, 2.3, 1.9], "range_without_RPBE": [1.5, 1.2, 1.0]}}}, "in_rev-vdW-DF2": {"apart": {"SiClCH3*": "Si to 3 Ni; Cl to 1 Ni", "CH3*": "C to 1 Ni and 1 Si; H to 1 Ni", "SiCl*": "Si to 4 Ni and 1 Si"}, "along_the_path": {"before": {"eV_against_the_top_on_the_structures_mesh": -0.52, "parting_C1–Si5_Å": 1.93, "bonded": "C to 1 Ni; H to 1 Ni; Si to 3 Ni and 1 Si"}, "top": {"eV_against_the_top_on_the_structures_mesh": 0.0, "parting_C1–Si5_Å": 2.56, "bonded": "C to 1 Ni; Si to 3 Ni and 1 Si"}, "after": {"eV_against_the_top_on_the_structures_mesh": -0.04, "parting_C1–Si5_Å": 3.0, "bonded": "C to 2 Ni; H to 1 Ni; Si to 3 Ni and 2 Si"}}, "at_the_top": {"bonds_to_the_slab_Å": {"C1–Ni(s)": [2.03], "Si5–Ni(s)": [2.18, 2.18, 2.53], "Si5–Si(s)": [2.81]}, "own_bonds_Å": {"C1–H2": 1.1, "C1–H3": 1.13, "C1–H4": 1.1, "Si5–Cl6": 2.08}, "bader_charge_e": 0.21, "bader_charges_e": {"C1": -0.28, "H2": 0.04, "H3": -0.02, "H4": 0.01, "Si5": 1.18, "Cl6": -0.72}, "work_function_eV": {"clean": 4.95, "with_it": 4.96}, "d_band_centre_of_the_bonded_atoms_when_clean_eV": -1.52, "largest_move_of_a_slab_atom_Å": 0.36, "wavenumbers_cm-1": "104i 41 75 117 147 185 250 324 409 520 642 721 1210 1330 1381 2623 2914 3006", "structure_Å": "C1 0.00 0.00 1.75; H2 0.38 -0.86 2.33; H3 0.89 0.66 1.53; H4 -0.61 0.64 2.42; Si5 -2.48 -0.12 1.11; Cl6 -3.19 -1.03 2.85; Ni(s) -0.73 -0.93 0.11; Ni(s) -2.75 -0.45 -1.38; Si(s) -1.20 1.26 -0.97; Ni(s) -3.40 1.52 0.00"}}, "run_times": ["a search for a fragment's poses with the learned potential PET-MAD (78 atoms): 435 s on 16 vCPUs (AMD EPYC).", "a search for a step's saddles with the learned potential PET-MAD (78 atoms): 534 s on 16 vCPUs (AMD EPYC).", "rev-vdW-DF2 search for a saddle and its ends in our DFT code, with the learned potential PET-MAD choosing the steps (78 atoms): 587 s on 16 vCPUs (AMD EPYC).", "rev-vdW-DF2 relaxation of a slab in our DFT code (72 atoms): 23 s on 16 vCPUs (AMD EPYC).", "rev-vdW-DF2 single point on a slab in our DFT code, with a search for lower electronic states, 3 runs (72 to 78 atoms): 21 to 202 s each on 16 vCPUs (AMD EPYC).", "r²SCAN+rVV10 single point on a slab in our DFT code, with a search for lower electronic states, 2 runs (72 to 78 atoms): 89 to 561 s each on 16 vCPUs (AMD EPYC, Intel Xeon).", "optB88-vdW single point on a slab in our DFT code, with a search for lower electronic states, 2 runs (72 to 78 atoms): 32 to 63 s each on 16 vCPUs (AMD EPYC, Intel Xeon).", "RPBE single point on a slab in our DFT code, with a search for lower electronic states, 2 runs (72 to 78 atoms): 26 to 83 s each on 16 vCPUs (AMD EPYC, Intel Xeon).", "searches for saddles and their ends with a learned potential, and not DFT (78 atoms): 33 s on one shared H100.", "rev-vdW-DF2 force constants of an adsorbate by finite differences in our DFT code (78 atoms): 1,358 s on 16 vCPUs (Intel Xeon)."]}